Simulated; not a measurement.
{"formula": "Ba3Cu2HgO6", "space_group": "P4/mmm", "property": "a calculation that gave no result", "of": {"calculation": "magnetocrystalline anisotropy", "settings": {"functional": "r2SCAN", "self-consistent": false}}, "method": {"name": "magnetocrystalline anisotropy, for the crystal as relaxed in r²SCAN+U (U = 3 eV on Cu)", "program": "dft"}, "notes": ["The remaining notes are on the crystal's structure and ground state.", "In our tests on ten oxides and oxychlorides of divalent Cu, the gap in r²SCAN with a U missed measured ones by 0.4 eV on average, and was from 1.0 too narrow to 0.4 too wide.", "r²SCAN+U can choose the wrong magnetic order, or give one to a crystal that really has none."], "structure": {"cell": {"a": 3.94, "c": 13.32}, "sites": [["Ba", "1a", 0, 0, 0], ["Ba", "2g", 0, 0, 0.2832], ["Cu", "2h", 0.5, 0.5, 0.146], ["Hg", "1d", 0.5, 0.5, 0.5], ["O", "2h", 0.5, 0.5, 0.3518], ["O", "4i", 0, 0.5, 0.1447]], "relaxed_in": "r²SCAN+U (U = 3 eV on Cu)", "starting_structure": "a calculated one from the Alexandria database"}, "ground_state": {"method": "r²SCAN+U", "program": "dft", "energy_above_hull_meV_per_atom": 20, "magnetic_order": "antiferromagnetic"}, "notes_on_the_results": {"notes": ["The anisotropy is not settled, since the spins' response to spin–orbit coupling could not be solved in second variation. Self-consistent runs, which don't need that response, weren't made."]}, "run_times": {"this_calculation": ["r²SCAN single point with force-theorem magnetic anisotropy, stopped by an error (24 atoms, 36 k-points, spin-polarised): 88 s on 16 vCPUs (Intel Xeon).", "r²SCAN single point (24 atoms, 36 k-points, spin-polarised): 3.1 min on 4 vCPUs (Intel Xeon).", "pymatgen, Ewald sums of magnetic dipoles: 2 s on 4 vCPUs (AMD EPYC).", "Together these used 36 vCPU-minutes."]}}